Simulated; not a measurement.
{"formula": "TiIr2Pt", "space_group": "P4/mmm", "property": "plasma frequency and Fermi velocity", "method": {"name": "r²SCAN", "program": "The DFT code and BoltzTraP2 26.3.1", "known_error": "In our tests on 28 metals, its plasma frequencies missed the measured ones by 13% in the median and were mostly too high, most of all in the magnets Fe and FeSn, at 1.7 and 2.6 times the measured."}, "notes": ["BoltzTraP2 interpolated the bands from 320 irreducible k-points. The sums over the Fermi surface are at 300 K, without spin–orbit coupling. The plasma frequency is Drude's, unscreened. All electrons are taken to have one mean free path λ, which isn't calculated. Correlations that make electrons heavier are left out."], "values": {"plasma_frequency_eV": 5.41, "rms_fermi_velocity_1e5_m_per_s": 6.8, "resistivity_times_mean_free_path_1e-16_ohm_m2": 11.9, "lowest_plasma_frequency_eV": 4.97, "highest_plasma_frequency_eV": 5.62, "resistivity_times_mean_free_path_along_best_axis_1e-16_ohm_m2": 11.0, "resistivity_times_mean_free_path_along_worst_axis_1e-16_ohm_m2": 14.4}, "structure": {"cell": {"a": 3.891, "c": 3.819}, "sites": [["Ti", "1a", 0, 0, 0], ["Ir", "2e", 0, 0.5, 0.5], ["Pt", "1c", 0.5, 0.5, 0]], "relaxed_in": "r²SCAN", "starting_structure": "a calculated one from the Alexandria database"}, "ground_state": {"method": "r²SCAN", "program": "dft", "energy_above_hull_meV_per_atom": 1, "magnetic_order": "none"}, "notes_on_the_results": {"notes": ["The plasma frequency is 5.62 eV in the ab plane and 4.97 along c, with a root mean square of 5.41. On their own k-mesh, these sums have 0.35 states per eV and atom at the Fermi level.", "The resistivity times λ is 11.0 × 10⁻¹⁶ Ω m² in the ab plane and 14.4 along c, with a harmonic mean of 11.9."]}, "run_times": {"this_property": ["r²SCAN single point with band energies, 3 runs (4 atoms, 686 k-points): from 9 s (bands at 129 k-points) to 12 s (bands at 320 k-points) on 4 vCPUs (AMD EPYC), summing to 33 s.", "BoltzTraP2, band interpolation and Boltzmann transport, 2 runs (4 atoms, 5 bands): 13 s (129 irreducible k-points) and 15 s (320 irreducible k-points) on 4 vCPUs (AMD EPYC).", "Together these used 4.1 vCPU-minutes."]}}